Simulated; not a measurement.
{"formula": "Li5GaO4", "space_group": "Pbca", "property": "effective masses", "method": {"name": "r²SCAN without spin–orbit coupling or phonons, as the bare bands' conductivity masses, averaged over each edge's carriers at 300 K", "program": "The DFT code and BoltzTraP2 26.3.1", "known_error": "We have no test on bands as narrow as its holes', whose masses depend strongly on the functional, and whose real carriers often hop as small polarons, while in our tests the electrons' masses of 12 semiconductors were 8% off HSE06's."}, "notes": ["A carrier's mass is the harmonic mean over directions.", "The distance to the next band is the least at one k-point, among the states within 0.1 eV of the edge.", "The remaining notes are on the crystal's structure and ground state.", "The gap in r²SCAN is typically 20 to 30% too narrow, by our tests."], "structure": {"cell": {"a": 9.046, "b": 9.135, "c": 9.115}, "sites": [["Li", "8c", 0.1032, 0.1568, 0.1184], ["Li", "8c", 0.1044, 0.6465, 0.8729], ["Li", "8c", 0.127, 0.1211, 0.8543], ["Li", "8c", 0.164, 0.1202, 0.3927], ["Li", "8c", 0.1401, 0.6063, 0.6113], ["Ga", "8c", 0.1175, 0.6175, 0.1453], ["O", "8c", -0.0005, 0.7439, 0.0325], ["O", "8c", 0.0131, 0.0049, 0.2497], ["O", "8c", 0.2385, 0.7453, 0.2491], ["O", "8c", 0.2446, 0.5338, 0.0083]], "relaxed_in": "r²SCAN", "starting_structure": "a measured one from the Crystallography Open Database"}, "values": {"electron_mass_mₑ": 0.57, "electron_masses_by_direction_mₑ": {"along b": 0.57, "along a": 0.57, "along c": 0.58}, "electron_density_of_states_mass_mₑ": 0.56, "effective_density_of_conduction_states_at_300_K_per_cm3": 1.1e+19, "conduction_bottom_at": "Γ", "distance_to_the_next_conduction_band_eV": 1.23, "hole_mass_mₑ": 4.3, "hole_masses_by_direction_mₑ": {"along c": 4.2, "along a": 4.3, "along b": 4.5}, "hole_density_of_states_mass_mₑ": 9.2, "effective_density_of_valence_states_at_300_K_per_cm3": 7e+20, "valence_top_at": "Γ", "distance_to_the_next_valence_band_eV": 0.0}, "ground_state": {"method": "r²SCAN", "program": "dft", "energy_above_hull_meV_per_atom": 0, "magnetic_order": "none"}, "notes_on_the_results": {"notes": ["Two bands meet at the valence top, to within 5 meV."]}, "run_times": {"this_property": ["r²SCAN single point with band energies, 6 runs (80 atoms, 3×3×3 k-mesh): from 20 s (bands at 26 k-points) to 3.6 min (bands at 320 k-points) on 16 vCPUs (AMD EPYC), summing to 11 min.", "BoltzTraP2, band interpolation and Boltzmann transport (80 atoms, 23 bands, 427 irreducible k-points): 17 s on 4 vCPUs (AMD EPYC).", "Together these used 2.9 vCPU-hours."]}}